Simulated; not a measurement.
{"formula": "ScTaPt4", "space_group": "C2/m", "property": "Bader charges", "method": {"name": "r²SCAN, with Bader's analysis of the density", "program": "our DFT code", "known_error": "In our tests on over 100 crystals, our DFT code's and VASP's mean charges of an element differed by 0.01 e in the median, and by about 0.3 e at most, in perchlorates, where our DFT code's match a calculation with all the electrons."}, "notes": ["A Bader charge is not an oxidation state: in a salt it's usually smaller, and in an alloy it also counts how the atoms share the space.", "Our own script averages the atoms' charges, and gives any maximum of the density on a bond between two like atoms of a non-metal or metalloid to those atoms.", "Electrons between the atoms, as in an electride, count as an atom's unless the density has a maximum there.", "The values leave out spin–orbit coupling."], "structure": {"cell": {"a": 9.507, "b": 2.896, "c": 7.704, "beta": 113.88}, "sites": [["Sc", "2a", 0, 0, 0], ["Ta", "2c", 0, 0, 0.5], ["Pt", "4i", 0.3362, 0, 0.1734], ["Pt", "4i", 0.3378, 0, 0.6645]], "relaxed_in": "r²SCAN", "starting_structure": "a calculated one from the Alexandria database"}, "values": {"mean_charges_e": {"Sc": 1.65, "Ta": 1.62, "Pt": -0.82}, "mean_basin_volumes_Å3": {"Sc": 9.6, "Ta": 12.3, "Pt": 18.8}}, "ground_state": {"method": "r²SCAN", "program": "our DFT code", "energy_above_hull_meV_per_atom": 104, "magnetic_order": "none"}, "run_times": {"this_property": ["Our DFT code, r²SCAN single point with Bader charges (6 atoms, 972 k-points): 46 s on 4 vCPUs (Intel Xeon)."]}}